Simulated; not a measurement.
{"formula": "SrYAuSe3", "space_group": "P2_1/m", "property": "Seebeck coefficient against doping and temperature", "of": {"carriers": "electrons"}, "method": {"name": "Boltzmann equation at a constant relaxation time, on r²SCAN's bands with spin–orbit coupling and without rVV10", "program": "The DFT code and BoltzTraP2 26.3.1", "known_error": "In our tests on 18 doped crystals with gaps under 1 eV in r²SCAN, it missed 76 measured coefficients by 24 μV/K in the median, and nine in ten by under 100. Our checks add no k-points between the lines that a note describes, so a value can occasionally be off by several times what they show, above all where many bands cross near an edge, as in a supercell."}, "notes": ["The undoped values hang on the gap, and the coefficient above all on the assumption that electrons and holes have the same relaxation time. At 300 K they hold only for a perfect crystal, since a real one's defects can outnumber so few carriers.", "Each mass is that of one parabolic band with as many electrons and the same conductivity or Seebeck coefficient. Those are of the electrons alone, and count the undoped crystal's own among them.", "While one sign of carrier conducts, the coefficient depends on how the relaxation time changes with energy, and not on its length. The second set of values has scattering in proportion to the density of states, which in doped crystals missed measurements by more, nearly always falling short, and sometimes had the wrong sign.", "The highest power factor is sought among the dopings of 10¹⁷ to 10²¹ per cm³ that give the coefficient the carriers' own sign, and leave the Fermi level within 0.5 eV of the gap.", "Doping only moves the Fermi level in the static crystal's bands, which is crude at 10²¹ per cm³. Phonon drag and polarons are left out, and whether the crystal can be so doped or so heated isn't calculated."], "caution": "Some of these results are doubtful; see the notes after them.", "structure": {"cell": {"a": 8.281, "b": 4.116, "c": 9.317, "beta": 104.65}, "sites": [["Sr", "2e", 0.2045, 0.25, 0.2492], ["Y", "2e", 0.68, 0.25, 0.1683], ["Au", "2e", 0.1074, 0.25, 0.5814], ["Se", "2e", 0.0874, 0.25, 0.8617], ["Se", "2e", 0.566, 0.25, 0.85], ["Se", "2e", 0.7194, 0.25, 0.4808]], "relaxed_in": "r²SCAN+rVV10", "starting_structure": "a calculated one from the Open Quantum Materials Database"}, "values": {"net_doping_per_cm3": [1e+18, 1e+19, 1e+20, 1e+21], "seebeck_coefficient_microvolt_per_K": {"300 K": [-379, -202, -82, null], "600 K": [-281, -300, -136, null], "900 K": [-132, -232, -171, null]}, "seebeck_coefficient_with_scattering_by_density_of_states_microvolt_per_K": {"300 K": [-295, -116, -51, null], "600 K": [-330, -222, -93, null], "900 K": [-232, -238, -130, null]}, "seebeck_coefficient_by_axis_microvolt_per_K": {"best conducting": {"300 K": [-374, -196, -90, null], "600 K": [-167, -320, -145, null], "900 K": [3, -150, -180, null]}, "second": {"300 K": [-396, -219, -76, null], "600 K": [-424, -288, -129, null], "900 K": [-328, -322, -163, null]}, "third": {"300 K": [-323, -135, 2, null], "600 K": [-294, -210, -44, null], "900 K": [-144, -185, -93, null]}}, "conductivity_over_relaxation_time_1e18_per_ohm_m_s": {"300 K": [0.084, 0.78, 6.1, null], "600 K": [0.13, 0.66, 5.7, null], "900 K": [0.66, 0.91, 5.4, null]}, "conductivity_over_relaxation_time_by_axis_1e18_per_ohm_m_s": {"best conducting": {"300 K": [0.12, 1.2, 9.5, null], "600 K": [0.21, 0.97, 9.2, null], "900 K": [1.1, 1.4, 8.8, null]}, "second": {"300 K": [0.1, 1.0, 8.3, null], "600 K": [0.17, 0.94, 7.7, null], "900 K": [0.78, 1.3, 7.1, null]}, "third": {"300 K": [0.021, 0.16, 0.38, null], "600 K": [0.016, 0.081, 0.33, null], "900 K": [0.048, 0.07, 0.28, null]}}, "undoped_seebeck_coefficient_microvolt_per_K": {"300 K": -224, "600 K": -137, "900 K": -114}, "undoped_seebeck_coefficient_with_scattering_by_density_of_states_microvolt_per_K": {"300 K": -605, "600 K": -313, "900 K": -228}, "undoped_seebeck_coefficient_by_axis_microvolt_per_K": {"best conducting": {"300 K": 0, "600 K": 25, "900 K": 26}, "second": {"300 K": -590, "600 K": -394, "900 K": -325}, "third": {"300 K": -531, "600 K": -244, "900 K": -134}}, "undoped_conductivity_over_relaxation_time_1e18_per_ohm_m_s": {"300 K": 0.00075, "600 K": 0.1, "900 K": 0.64}, "undoped_conductivity_over_relaxation_time_by_axis_1e18_per_ohm_m_s": {"best conducting": {"300 K": 0.0014, "600 K": 0.18, "900 K": 1.1}, "second": {"300 K": 0.00072, "600 K": 0.11, "900 K": 0.74}, "third": {"300 K": 0.00015, "600 K": 0.011, "900 K": 0.047}}, "undoped_carriers_of_each_sign_per_cm3": {"300 K": 5900000000000000.0, "600 K": 1e+18, "900 K": 7.4e+18}, "fermi_level_above_the_conduction_band_bottom_eV": {"300 K": [-0.04, 0.03, 0.14, null], "600 K": [-0.13, -0.04, 0.12, null], "900 K": [-0.14, -0.09, 0.09, null]}, "conductivity_mass_in_electron_masses": {"300 K": [0.34, 0.36, 0.46, null], "600 K": [0.42, 0.43, 0.49, null], "900 K": [0.48, 0.49, 0.53, null]}, "seebeck_mass_in_electron_masses": {"300 K": [0.41, 0.45, 0.61, null], "600 K": [0.52, 0.54, 0.57, null], "900 K": [0.54, 0.54, 0.54, null]}, "highest_power_factor_over_relaxation_time_1e10_W_per_m_K2_s": {"300 K": 4.4, "600 K": 11, "900 K": 16}, "doping_at_that_power_factor_per_cm3": {"300 K": 6e+19, "600 K": 8e+19, "900 K": 1e+20}, "seebeck_coefficient_at_that_power_factor_microvolt_per_K": {"300 K": -110, "600 K": -151, "900 K": -158}, "gap_of_these_bands_eV": 0.4}, "ground_state": {"method": "r²SCAN+rVV10", "program": "dft", "energy_above_hull_meV_per_atom": 44, "magnetic_order": "none"}, "notes_on_the_results": {"notes": ["The undoped crystal's own electrons and holes change the coefficient by 10 μV/K or more up to 10¹⁸ per cm³ at 600 K and up to 10¹⁹ at 900 K, and the second set's often at heavier doping and lower temperature too. Those values hang on the gap, and on giving electrons and holes the same relaxation time. r²SCAN usually makes a gap too narrow. HSE06 gives these bands a gap of 0.91 eV.", "The bands have a gap of 0.40 eV, against a gap of 0.44 eV without spin–orbit coupling.", "Within 0.3 eV of their bottom, the conduction bands have minima at Γ (one valley).", "The sums count the calculated bands' states within 1.2 eV of the band edges, with BoltzTraP2's limit on the Fermi function's argument (fd._FD_XMAX) set to 60. For the second set, our script finds the mean squared velocity at each energy in bins of 0.005 meV, on up to eight randomly shifted k-meshes.", "BoltzTraP2 interpolated the bands from 749 k-points that symmetry leaves distinct, and misses further points near the edges by about 1 meV. The crystal's lattice planes lie up to 9.0 Å apart, so each k-point near a band edge was put on a line of 16 across the zone, at right angles to those planes. As a check, the sums were repeated with lines of half as many, and with a Fourier series that is smoother from one line to the next, each time with other random shifts. That changes the given tables of Seebeck coefficients and conductivities by 1% or less, with a coefficient's size taken as at least 86 μV/K and at most 500.", "A null Seebeck coefficient at one doping is where the Fermi level would lie over 0.5 eV beyond the gap, which wasn't calculated.", "The values without an axis are for grains of all orientations side by side. In so low a symmetry the axes are the conductivity's principal ones, which are found anew at each doping and temperature. It can conduct under 5% as well along the third as it does at best, so the coefficient there is of little use, and a few carriers of the other sign can set it.", "The remaining notes are on the crystal's structure and ground state.", "In r²SCAN+rVV10, a gap as narrow as this crystal's is often half the real one, or less."]}, "run_times": {"this_property": ["r²SCAN single point, 2 runs (12 atoms): 13 s (36 k-points) and 24 s (120 k-points) on 4 vCPUs (AMD EPYC).", "r²SCAN single point with band energies (12 atoms, 80 k-points, bands at 141 k-points): 21 s on 16 vCPUs (AMD EPYC).", "r²SCAN single point with band energies (12 atoms, 80 k-points, bands at 5 k-points): 22 s on 4 vCPUs (AMD EPYC).", "r²SCAN+SOC single point with band energies, 3 runs (12 atoms, 72 k-points): from 32 s (bands at 39 k-points) to 63 s (bands at 143 k-points) on 16 vCPUs, summing to 2.6 min.", "r²SCAN+SOC single point with band energies, 3 runs (12 atoms, 72 k-points): from 66 s (bands at 168 k-points) to 2.5 min (bands at 167 k-points) on 16 vCPUs (Intel Xeon), summing to 5.0 min.", "BoltzTraP2, band interpolation and Boltzmann transport, 3 runs (12 atoms, 6 bands): from 10 s to 10 s (both of those: 749 irreducible k-points) on 4 vCPUs (AMD EPYC), summing to 30 s.", "BoltzTraP2, band interpolation and search for valleys (12 atoms, 6 bands, 253 irreducible k-points): 3 s on 4 vCPUs (AMD EPYC).", "Together these used 2.2 vCPU-hours."]}}